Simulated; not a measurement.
{"material": "amorphous Si₆₃B₃₇ oxynitride with 12% N", "family": "silicate glasses and oxynitrides", "design": {"base": "B", "second": "Si", "second_percent": 63, "third": null, "third_percent": 0, "fourth": null, "fourth_percent": 0, "nitrogen": 12}, "nominal_atomic_percent": {"B": 13.64, "N": 7.58, "O": 55.55, "Si": 23.23}, "method": "One cell of this glass, which learned potentials quenched from the melt and DFT then relaxed. One cell's values scatter about the glass's. Springs kept the hot anions from pairing. So fast a quench leaves more disorder than a real glass has, and the composition may really crystallise or unmix. VASP then calculated the cells in r²SCAN+rVV10 at one k-point, without spin. A cell counts as relaxed if no force is over 0.15 eV/Å. A learned potential proposes how the ions follow a strain or a field, and directions in which it slides are pinned. That can leave one cell's modulus a fifth too high. The moduli are Voigt's averages, an upper bound. Neighbours are counted within 1.32 times the cation's usual distance to its three nearest anions, and their means are over the cations. The mean bond length averages each kind of bond's median. The formation energy is from the elements' crystals and molecules, whose runs had their own cutoff and k-meshes, with no correction. The electrons' responses are plain r²SCAN's. The spectrum is of independent electrons on a finer mesh, with the empty bands raised by HSE06's shift. Tauc's line is fitted where α is 30,000 to 200,000 per cm, and no gap is given where it ends well below the cells' lowest transitions. The index is at 633 nm, from ε∞ in a finite field, with that spectrum's dispersion.", "check_against_measurements": {"summary": "Against measurements on dense films and bulk glasses of oxides and oxynitrides, this method's mean error, and its root-mean-square error in a change, were: density 1% low and 5% (45 cases); Young's modulus 18% low and 21% (29 cases); index 1% high and 3% (34 cases); dielectric constant κ 3% low and 37% (76 cases); Tauc gap 13% low and 23% (31 cases, and 1 with no value). Over amorphous materials of all sorts, they were 1% high and 2% for 50 bond lengths, and 1% high and 13% for 53 coordination numbers. No formation energy or thermal conductivity was compared.", "properties": {"density": {"bar": "met", "least_change_taken_as_resolved": "12%"}, "Young's modulus": {"bar": "missed, with an error in a change of 21% (23% among films), against a bar of 11% and 64% for predicting no change", "least_change_taken_as_resolved": "26%"}, "refractive index": {"bar": "missed, with an error in a change of 4.1% among films, against a bar of 3.5% and 19% for predicting no change", "least_change_taken_as_resolved": "7%"}, "dielectric constant κ": {"bar": "missed, with an error in a change of 37% (45% among films), against a bar of 15% and 90% for predicting no change", "least_change_taken_as_resolved": "57%"}, "Tauc gap": {"bar": "missed, with an error in a change of 23%, against a bar of 9% and 39% for predicting no change", "least_change_taken_as_resolved": "26%"}, "mean bond length": {"bar": "missed, with an error in a change of 2.7% among films, against a bar of 2% and 22% for predicting no change", "least_change_taken_as_resolved": "4%"}, "mean coordination number": {"bar": "missed, with an error in a change of 13% (15% among films), against a bar of 10% and 69% for predicting no change", "least_change_taken_as_resolved": "17%"}}}, "caution": "Some of these results are doubtful; see the notes after them.", "atoms_in_the_cell": {"B": 14, "N": 8, "O": 55, "Si": 23}, "density_g_per_cm3": 2.116, "youngs_modulus_gpa": 51.857, "mean_coordination": 3.595, "mean_bond_length_angstrom": 1.56, "formation_energy_ev_per_atom": -2.538, "static_dielectric_constant": 4.363, "refractive_index": 1.496, "tauc_gap_ev": 6.441, "bulk_modulus_gpa": 32.443, "shear_modulus_gpa": 21.019, "electronic_dielectric_constant": 2.21, "hse06_gap_between_levels_at_gamma_ev": 5.932, "failures": [], "structure_from_the_learned_potential": {"cubic_cell_side_angstrom": 11.175, "positions_angstrom": {"B": [[5.259, 10.925, 0.24], [4.817, 4.205, 10.888], [9.39, 8.731, 7.687], [9.699, 2.242, 8.344], [5.8, 0.732, 9.411], [1.89, 0.718, 6.691], [10.651, 4.981, 6.238], [2.85, 7.035, 9.876], [2.549, 5.744, 4.645], [8.879, 8.572, 5.328], [2.773, 5.44, 0.394], [1.12, 4.933, 9.982], [10.119, 4.127, 1.52], [0.865, 4.205, 4.33]], "N": [[11.135, 3.888, 5.388], [2.714, 2.172, 1.136], [2.41, 8.236, 10.608], [4.245, 2.667, 2.958], [6.202, 11.169, 10.376], [1.254, 5.594, 4.045], [11.043, 5.383, 9.398], [2.279, 5.737, 10.213]], "O": [[1.998, 9.755, 1.499], [9.705, 2.255, 6.968], [2.114, 0.863, 3.528], [4.974, 5.53, 7.236], [7.006, 6.653, 5.376], [9.718, 10.595, 10.958], [1.43, 3.264, 3.494], [9.296, 5.196, 6.478], [2.851, 4.899, 5.687], [3.982, 4.87, 0.569], [9.585, 3.24, 2.454], [5.057, 0.638, 1.283], [6.335, 6.459, 0.423], [2.084, 5.749, 1.503], [1.547, 10.916, 5.805], [8.517, 4.912, 4.153], [9.146, 9.535, 8.746], [10.752, 5.275, 1.936], [8.1, 8.219, 10.777], [3.05, 0.627, 7.396], [3.755, 3.208, 7.377], [9.926, 3.835, 0.223], [7.775, 9.024, 4.648], [5.266, 3.0, 0.192], [6.921, 2.992, 3.357], [3.975, 7.086, 9.127], [9.212, 3.343, 8.989], [2.544, 8.896, 3.893], [9.286, 9.259, 6.434], [10.716, 8.257, 10.576], [1.185, 3.653, 10.495], [6.511, 6.845, 9.023], [7.033, 7.256, 2.793], [9.695, 7.408, 7.935], [5.513, 5.124, 2.819], [5.224, 3.885, 5.205], [0.295, 10.127, 3.547], [9.431, 7.345, 5.002], [10.188, 1.141, 8.975], [1.036, 7.753, 8.516], [5.171, 4.654, 9.664], [5.212, 8.456, 4.221], [4.457, 9.818, 0.195], [0.632, 1.186, 11.01], [7.802, 4.875, 1.721], [8.468, 5.632, 10.167], [3.884, 7.964, 1.89], [1.127, 1.859, 6.817], [3.543, 6.537, 4.179], [0.743, 10.282, 9.504], [2.943, 1.943, 9.66], [10.866, 1.239, 4.717], [0.586, 7.711, 2.458], [0.364, 5.819, 6.839], [5.287, 1.46, 8.46]], "Si": [[1.317, 9.106, 2.832], [3.223, 8.969, 0.75], [0.949, 8.705, 9.865], [8.518, 6.011, 5.297], [1.856, 2.227, 10.859], [10.87, 0.234, 10.117], [10.956, 2.281, 5.956], [9.641, 4.55, 9.981], [11.088, 6.612, 8.188], [5.438, 3.673, 3.614], [6.71, 7.856, 4.263], [0.894, 0.203, 4.382], [4.442, 2.123, 1.311], [2.535, 2.281, 2.856], [3.698, 1.856, 8.228], [4.224, 4.387, 6.374], [3.826, 7.981, 3.53], [5.14, 6.02, 8.757], [7.389, 6.803, 10.391], [8.204, 3.9, 2.963], [9.35, 9.132, 10.323], [0.846, 6.112, 2.471], [6.613, 5.95, 1.939]]}}, "structure_relaxed_by_dft": {"cubic_cell_side_angstrom": 11.199, "positions_angstrom": {"B": [[5.269, 10.955, 0.255], [4.844, 4.23, 10.913], [9.407, 8.736, 7.707], [9.735, 2.24, 8.368], [5.804, 0.724, 9.441], [1.9, 0.739, 6.686], [10.659, 4.984, 6.247], [2.853, 7.042, 9.914], [2.542, 5.771, 4.673], [8.895, 8.575, 5.338], [2.781, 5.443, 0.413], [1.115, 4.951, 10.016], [10.145, 4.142, 1.536], [0.864, 4.226, 4.347]], "N": [[11.153, 3.896, 5.397], [2.714, 2.207, 1.131], [2.42, 8.26, 10.623], [4.246, 2.689, 2.963], [6.202, 0.001, 10.416], [1.25, 5.616, 4.075], [11.06, 5.392, 9.422], [2.26, 5.756, 10.27]], "O": [[2.006, 9.78, 1.492], [9.735, 2.259, 6.99], [2.103, 0.892, 3.517], [4.986, 5.557, 7.257], [7.019, 6.66, 5.372], [9.746, 10.618, 10.979], [1.426, 3.296, 3.494], [9.295, 5.191, 6.479], [2.852, 4.936, 5.726], [4.019, 4.921, 0.562], [9.597, 3.244, 2.461], [5.048, 0.651, 1.293], [6.357, 6.47, 0.417], [2.095, 5.717, 1.536], [1.558, 10.96, 5.796], [8.533, 4.929, 4.137], [9.177, 9.543, 8.771], [10.773, 5.284, 1.973], [8.132, 8.226, 10.798], [3.057, 0.659, 7.401], [3.779, 3.229, 7.403], [9.958, 3.866, 0.235], [7.798, 9.025, 4.641], [5.271, 3.017, 0.202], [6.925, 2.999, 3.381], [3.99, 7.073, 9.181], [9.247, 3.334, 9.023], [2.569, 8.93, 3.887], [9.289, 9.261, 6.453], [10.749, 8.276, 10.609], [1.178, 3.658, 10.506], [6.54, 6.861, 9.039], [7.071, 7.251, 2.783], [9.707, 7.412, 7.961], [5.528, 5.139, 2.83], [5.215, 3.911, 5.216], [0.31, 10.154, 3.543], [9.448, 7.345, 5.013], [10.225, 1.134, 8.991], [1.032, 7.752, 8.544], [5.21, 4.664, 9.685], [5.235, 8.456, 4.188], [4.472, 9.842, 0.229], [0.649, 1.182, 11.021], [7.799, 4.857, 1.71], [8.483, 5.631, 10.182], [3.874, 7.955, 1.879], [1.127, 1.877, 6.814], [3.537, 6.559, 4.189], [0.741, 10.294, 9.519], [2.955, 1.961, 9.679], [10.88, 1.243, 4.722], [0.62, 7.722, 2.461], [0.339, 5.827, 6.855], [5.289, 1.461, 8.496]], "Si": [[1.335, 9.129, 2.831], [3.231, 8.984, 0.744], [0.958, 8.718, 9.886], [8.53, 6.011, 5.298], [1.859, 2.243, 10.875], [10.902, 0.23, 10.136], [10.972, 2.29, 5.96], [9.666, 4.555, 10.004], [11.1, 6.616, 8.213], [5.441, 3.688, 3.628], [6.732, 7.858, 4.249], [0.895, 0.217, 4.373], [4.442, 2.138, 1.318], [2.532, 2.316, 2.852], [3.711, 1.873, 8.25], [4.23, 4.415, 6.397], [3.834, 7.988, 3.521], [5.168, 6.033, 8.782], [7.414, 6.812, 10.41], [8.21, 3.896, 2.964], [9.38, 9.147, 10.352], [0.857, 6.117, 2.49], [6.627, 5.952, 1.932]]}}, "notes_on_the_results": {"known_limit": "Over the 6 cells of amorphous Si₆₃B₃₇ oxynitride with 12% N, 5 of the 82 B atoms have only two neighbours. The learned potential's fast quench often leaves such atoms, so boron's coordination here, and the properties that depend on it, needn't be a real glass's."}, "run_times": ["melt and quench on the learned potential PET-MAD-S 1.6 (with VASP's single points, to correct its pressure), 6 runs (98 to 103 atoms): 5,316 to 6,626 s each on 4 vCPUs (AMD EPYC).", "r²SCAN+rVV10 relaxation in VASP, 6 runs (98 to 103 atoms): 258 to 943 s each on 16 vCPUs (AMD EPYC, Intel Xeon).", "r²SCAN response to a field in VASP, 4 runs (98 to 103 atoms): 578 to 1,351 s each on 16 vCPUs (AMD EPYC, Intel Xeon).", "r²SCAN+rVV10 force constants in VASP, 4 runs (98 to 103 atoms): 548 to 844 s each on 16 vCPUs (AMD EPYC).", "r²SCAN+rVV10 elastic constants in VASP, 6 runs (98 to 103 atoms): 566 to 1,457 s each on 16 vCPUs (AMD EPYC, Intel Xeon).", "HSE06 levels in VASP, 4 runs (98 to 103 atoms): 143 to 188 s each on 16 vCPUs (AMD EPYC).", "r²SCAN optical spectrum in VASP, 4 runs (98 to 103 atoms): 466 to 662 s each on 16 vCPUs (AMD EPYC).", "r²SCAN response to a field in VASP (again, by damped steps, as the Born charges had missed their sum rule), 2 runs (98 to 103 atoms): 1,045 to 1,869 s each on 16 vCPUs (AMD EPYC, Intel Xeon)."]}